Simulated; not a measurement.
{"formula": "NaAg2CrCl6", "space_group": "P2_1/c", "property": "magnetic ground state among collinear orders", "method": {"name": "r²SCAN+U (U = 1 eV on Cr)", "program": "dft", "known_error": "On oxides and halides with a U in our tests, it told rightly whether a magnet has a net moment or is an antiferromagnet in 158 of 184, missed measured ordered moments by 0.3 μB on average, and gave an order to 10 of 11 that really have none. Its competing phases and elements may have used any of our builds. Put on one zero, their energies agreed within 0.13 meV per atom in nine of ten, but about one magnetic run in fifty ended in another state."}, "notes": ["The moments are spins alone, and a site's is that within a sphere whose radius is about 0.4 of its atom's shortest bond.", "In our tests on five chlorides and bromides, the gap in r²SCAN with a U was up to 1.5 eV too narrow."], "caution": "Some of these results are doubtful; see the notes after them.", "structure": {"cell": {"a": 6.609, "b": 6.784, "c": 11.729, "beta": 123.81}, "sites": [["Na", "2a", 0, 0, 0], ["Ag", "4e", 0.262, 0.0681, 0.743], ["Cr", "2d", 0.5, 0, 0.5], ["Cl", "4e", 0.1513, 0.0694, 0.2761], ["Cl", "4e", 0.2573, 0.6656, 0.0581], ["Cl", "4e", 0.4274, 0.2023, 0.0772]], "relaxed_in": "r²SCAN+U (U = 1 eV on Cr)", "starting_structure": "a calculated one from the Alexandria database"}, "values": {"magnetic_order": "ferromagnetic", "kind_of_order_is_decided_in_this_method": false, "net_moment_μB_per_formula_unit": 3.0, "magnetisation_T": 0.16, "site_moments_μB": {"Cr": 2.75}, "list_of_orders": [{"order": "parallel spins", "energy_meV_per_magnetic_atom": 0}, {"order": "spins opposed in all of the Cr–Cr pairs at 6.61 Å, none at 6.78 Å and all at 6.82 Å", "energy_meV_per_magnetic_atom": 0.1}, {"order": "spins opposed in all of the Cr–Cr pairs at 6.61 Å, 1/3 at 6.78 Å and half at 6.82 Å", "energy_meV_per_magnetic_atom": 0.1}, {"order": "spins opposed in all of the Cr–Cr pairs at 6.61 Å, 2/3 at 6.78 Å and none at 6.82 Å", "energy_meV_per_magnetic_atom": 0.2}]}, "ground_state": {"method": "r²SCAN+U", "program": "dft", "energy_above_hull_meV_per_atom": 22}, "notes_on_the_results": {"notes": ["By their coarse meshes of k-points, the list's energies can be several meV off.", "The lowest orders that were compared lie within 1 meV per magnetic atom of each other, so in this method the crystal would order only below about 10 K, if at all, unless other pairs of spins couple more strongly.", "The magnetic order is undecided, since the lowest states are too close to rank with confidence. One of them has opposed spins and no net moment, and the values are for another.", "This is the lowest state found from nine collinear starts. The list's distances and energies, per Cr, are from rougher runs with fewer k-points, on the structure relaxed from parallel spins. With the full k-points, and relaxed only where that promised a gain, the best other state lies within 0.1 meV per Cr of it. In the rougher runs, an opposed order at +0.7 meV per Cr has a gap in r²SCAN+U that is 0.06 eV wider than parallel spins'. The list leaves out further states, from +0.4 up."]}}